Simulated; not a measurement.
{"formula": "Y2Rh2In3", "space_group": "C2/m", "property": "surface energy and work function", "of": {"face": "(0 0 1)", "terminations": ["In, with In at 0.70 Å beneath it as cut", "Y, with Rh at 0.12 Å beneath it as cut"]}, "method": {"name": "r²SCAN on a slab", "program": "dft", "known_error": "In our r²SCAN tests, work functions were 0.2 eV too low on average and up to 0.7 (37 faces of 16 crystals), and five elements' mean surface energies within 21% of measurement; compounds' are untested."}, "notes": ["The surface stress is rough: in our test on one face of a metal, it went from 0.8 to 1.9 N/m with the mesh and the thickness.", "The cut breaks 22.7 Y–In (3.29 to 3.49 Å), 13.6 Rh–In (2.77 to 2.91 Å) and 4.5 In–In (3.07 Å) bonds per nm², for the two new faces together.", "The slab's two sides differ, so its energy and stress are their means, and any pair of numbers is in the order of the terminations.", "The slab is bare and stoichiometric. A learned potential (PET-OMat) chose its cut and starting positions, from which r²SCAN relaxed it, with its middle held. A reconstruction may have been missed, and no other thickness was tried."], "values": {"mean_surface_energy_J_per_m2": 1.22, "work_function_eV": [4.29, 3.21], "mean_tensile_surface_stress_averaged_over_directions_N_per_m": 0.8, "outer_atoms_move_out_from_slab_middle_A": [{"In": -0.06}, {"Y": -0.08}]}, "structure": {"cell": {"a": 10.06, "b": 4.388, "c": 7.36, "beta": 111.71}, "sites": [["Y", "4i", 0.3524, 0, 0.2108], ["Rh", "4i", 0.3581, 0, 0.8064], ["In", "2a", 0, 0, 0], ["In", "4i", 0.1327, 0, 0.449]], "relaxed_in": "r²SCAN", "starting_structure": "a calculated one from the Alexandria database", "slab": {"atoms": 14, "thickness_A": 13.7, "surface_cell": {"a": 4.39, "b": 5.49, "gamma": 113.6}}}, "ground_state": {"method": "r²SCAN", "program": "dft", "energy_above_hull_meV_per_atom": 24, "magnetic_order": "none"}, "notes_on_the_results": {"notes": ["Another cut of this face gives 1.21 J/m², as the mean of its two sides.", "Another cut of this face gives 1.26 J/m²."]}, "run_times": {"this_property": ["The learned potential PET-OMat, first guess at the structure, which DFT may not use (7 atoms): 8 s on 4 vCPUs (AMD EPYC).", "The learned potential PET-OMat, screening and relaxations of candidate slabs, 3 runs (at most 112 atoms): from 31 s (1 face) to 2.8 min (14 faces) on 16 vCPUs (AMD EPYC), summing to 4.0 min.", "r²SCAN relaxation in a fixed cell, 5 runs (cell with vacuum): from 22 s (14 atoms, 81 k-points, 5 steps) to 2.3 min (28 atoms, 35 k-points, 5 steps) on 16 vCPUs, summing to 5.5 min.", "r²SCAN single point, 9 runs: from 25 s (14 atoms, 169 k-points, cell with vacuum) to 85 s (28 atoms, 70 k-points, cell with vacuum) on 16 vCPUs, summing to 6.7 min.", "Together these used 4.4 vCPU-hours.", "These runs were for 5 cuts of its faces together."]}}